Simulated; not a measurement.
{"formula": "NaSmS2", "space_group": "R-3m", "property": "elastic stiffness", "method": {"name": "r²SCAN, from the stresses under strains of about 1% with the atoms relaxed, at 0 K", "program": "our DFT code", "known_error": "In our tests of r²SCAN on semiconductors and insulators without moments, the bulk modulus was typically 6% from the measured one (167 crystals), and the shear modulus 4%, mostly too high (57)."}, "notes": ["The constants are the independent ones, in Voigt's notation, with x along a and y in the plane of a and b.", "The first three moduli are a polycrystal's, as Hill's means of Reuss's and Voigt's bounds, and they give the sound speeds and the Debye temperature. The hydrostatic bulk modulus is a single crystal's, in the limit of zero pressure. The minimum conductivity is Cahill's estimate of what vibrations alone would carry in the same solid fully disordered, at high temperature, and isn't the crystal's.", "An elastically stable crystal can still have unstable vibrations.", "With 4f held in the core, any softening from those electrons' order or their response to a strain is left out. In our tests on 19 such crystals of trivalent lanthanides, eight of them elements, the bulk modulus was typically 4% from the measured one.", "The remaining notes are on the crystal's structure and ground state.", "Sm is calculated as trivalent, with its 4f electrons held in the core, so their moment and levels are left out. Its PAW file is pslibrary's, regenerated with an added f projector that was set by agreement with VASP.", "Sm's empty 4f level may really lie below the conduction band, and narrow the gap.", "The gap in r²SCAN is usually too narrow, unless a real 4f level lies inside it."], "caution": "The crystal's structure or ground state is in some doubt; see the notes after the results.", "values": {"bulk_modulus_GPa": 46.7, "shear_modulus_GPa": 30.9, "young_modulus_GPa": 76.0, "poisson_ratio": 0.23, "elastically_stable": true, "elastic_constants_GPa": {"C11": 109, "C12": 28.9, "C13": 23.6, "C33": 64.8, "C44": 25.4, "C14": 3.3}, "density_g_per_cm3": 4.16, "hydrostatic_bulk_modulus_GPa": 45.1, "bulk_modulus_bounds_GPa": [45.1, 48.3], "shear_modulus_bounds_GPa": [29.9, 32.0], "universal_anisotropy_index": 0.42, "bulk_over_shear_modulus": 1.51, "young_moduli_along_x_y_z_GPa": [95.7, 95.7, 56.7], "linear_compressibilities_along_x_y_z_per_TPa": [5.27, 5.27, 11.6], "longitudinal_sound_speed_km_per_s": 4.6, "transverse_sound_speed_km_per_s": 2.73, "mean_sound_speed_km_per_s": 3.02, "debye_temperature_K": 313, "minimum_lattice_thermal_conductivity_W_per_m_K": 0.68}, "structure": {"cell": {"a": 4.063, "c": 19.901}, "sites": [["Na", "3a", 0, 0, 0], ["Sm", "3b", 0, 0, 0.5], ["S", "6c", 0, 0, 0.2443]], "relaxed_in": "r²SCAN", "starting_structure": "a calculated one from the Materials Project"}, "ground_state": {"method": "r²SCAN", "program": "our DFT code", "energy_above_hull_meV_per_atom": 0, "magnetic_order_without_4f_moments": "none"}, "notes_on_the_results": {"notes": ["The remaining notes are on the crystal's structure and ground state.", "Learned potentials relaxed some other structures of this formula and put them higher, and DFT didn't calculate them, so one may still be lower."]}, "run_times": {"this_property": ["Our DFT code, r²SCAN relaxation in a fixed cell for the elastic constants, 5 runs (4 atoms, 196 k-points): from 5 s (1 step) to 13 s (3 steps) on 4 vCPUs (AMD EPYC), summing to 52 s."]}}